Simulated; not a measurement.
{"formula": "Zr2Nb", "space_group": "C2/m", "property": "Bader charges", "method": {"name": "r²SCAN, with Bader's analysis of the density", "program": "our DFT code", "known_error": "In our tests on over 100 crystals, our DFT code's and VASP's mean charges of an element differed by 0.01 e in the median, and by about 0.3 e at most, in perchlorates, where our DFT code's match a calculation with all the electrons."}, "notes": ["Sites are numbered by element in the order of the structure's list, and are given only where an element's atoms differ by 0.05 e or more.", "A Bader charge is not an oxidation state: in a salt it's usually smaller, and in an alloy it also counts how the atoms share the space.", "Our own script averages the atoms' charges, and gives any maximum of the density on a bond between two like atoms of a non-metal or metalloid to those atoms.", "Electrons between the atoms, as in an electride, count as an atom's unless the density has a maximum there."], "caution": "The crystal's structure or ground state is in some doubt; see the notes after the results.", "structure": {"cell": {"a": 10.475, "b": 4.925, "c": 6.07, "beta": 124.97}, "sites": [["Zr", "4i", 0.0319, 0, 0.2812], ["Zr", "4i", 0.3297, 0, 0.9155], ["Nb", "4i", 0.3566, 0, 0.4327]], "relaxed_in": "r²SCAN", "starting_structure": "a calculated one from the Alexandria database"}, "values": {"mean_charges_e": {"Zr": 0.55, "Nb": -1.09}, "charges_of_unlike_sites_e": {"Zr1": 0.44, "Zr2": 0.66}, "mean_basin_volumes_Å3": {"Zr": 19.5, "Nb": 25.3}}, "ground_state": {"method": "r²SCAN", "program": "our DFT code", "energy_above_hull_meV_per_atom": 75, "magnetic_order": "none"}, "notes_on_the_results": {"notes": ["The remaining notes are on the crystal's structure and ground state.", "Another structure of this formula, one from Alexandria in space group P4/nmm, lies 9 meV per atom below the crystal."]}, "run_times": {"this_property": ["Our DFT code, r²SCAN single point with Bader charges (6 atoms, 640 k-points): 35 s on 4 vCPUs (AMD EPYC)."]}}